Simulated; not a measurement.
{"formula": "CaZnSi", "space_group": "P6_3/mmc", "property": "surface energy and work function", "of": {"face": "(1 0 -1 0)", "terminations": ["2 Ca, with ZnSi at 1.21 Å beneath it as cut", "ZnSi, with ZnSi at 1.21 Å beneath it as cut"]}, "method": {"name": "r²SCAN on a slab", "program": "dft", "known_error": "In our r²SCAN tests, work functions were 0.2 eV too low on average and up to 0.7 (37 faces of 16 crystals), and five elements' mean surface energies within 21% of measurement; compounds' are untested."}, "notes": ["The surface stress is rough: in our test on one face of a metal, it went from 0.8 to 1.9 N/m with the mesh and the thickness.", "The cut breaks 17.3 Ca–Si (3.19 Å), 17.3 Ca–Zn (3.19 Å) and 5.8 Zn–Si (2.42 Å) bonds per nm², for the two new faces together.", "The slab's two sides differ, so its energy and stress are their means, and any pair of numbers is in the order of the terminations.", "The slab is bare and stoichiometric. A learned potential (PET-OMat) chose its cut and starting positions, from which r²SCAN relaxed it, with its middle held. A reconstruction may have been missed, and no other thickness was tried."], "caution": "The crystal's structure or ground state is in some doubt; see the notes after the results.", "values": {"mean_surface_energy_J_per_m2": 1.37, "work_function_eV": [2.56, 4.78], "mean_tensile_surface_stress_averaged_over_directions_N_per_m": 1.0, "outer_atoms_move_out_from_slab_middle_A": [{"Ca": -0.16}, {"Zn": -0.18, "Si": -0.06}]}, "structure": {"cell": {"a": 4.195, "c": 8.285}, "sites": [["Ca", "2a", 0, 0, 0], ["Zn", "2c", "1/3", "2/3", 0.25], ["Si", "2d", "1/3", "2/3", 0.75]], "relaxed_in": "r²SCAN", "starting_structure": "a calculated one from the Materials Project", "slab": {"atoms": 24, "thickness_A": 14.5, "surface_cell": {"a": 4.19, "b": 8.28, "gamma": 90.0}}}, "ground_state": {"method": "r²SCAN", "program": "dft", "energy_above_hull_meV_per_atom": 0, "magnetic_order": "none"}, "notes_on_the_results": {"notes": ["Relaxing forms new Zn–Si bonds of 2.46 Å in place of severed ones.", "Another cut of this face gives 1.38 J/m².", "The remaining notes are on the crystal's structure and ground state.", "Learned potentials relaxed some other structures of this formula and put them higher, and DFT didn't calculate them, so one may still be lower."]}, "run_times": {"this_property": ["The learned potential PET-OMat, first guess at the structure, which DFT may not use (6 atoms): 8 s on 4 vCPUs (Intel Xeon).", "The learned potential PET-OMat, screening and relaxations of candidate slabs, 3 runs (at most 112 atoms): from 28 s (1 face) to 3.7 min (13 faces) on 16 vCPUs (Intel Xeon), summing to 5.1 min.", "r²SCAN relaxation in a fixed cell, 5 runs (cell with vacuum, 5 steps): from 14 s (12 atoms, 81 k-points) to 55 s (24 atoms, 45 k-points) on 16 vCPUs (AMD EPYC), summing to 3.0 min.", "r²SCAN single point, 5 runs: from 20 s (12 atoms, 832 k-points) to 49 s (24 atoms, 91 k-points, cell with vacuum) on 16 vCPUs (AMD EPYC), summing to 3.2 min.", "r²SCAN single point, 4 runs: from 11 s (6 atoms, 1,352 k-points) to 53 s (6 atoms, 1,560 k-points) on 4 vCPUs (AMD EPYC), summing to 2.4 min.", "Together these used 3.2 vCPU-hours.", "These runs were for 5 cuts of its faces together."]}}